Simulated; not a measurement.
{"formula": "Ag(BF4)3", "space_group": "R3c", "property": "magnetic ordering temperature, exchange couplings and magnons", "method": {"name": "r²SCAN fit to collinear orders' energies, with a classical Monte Carlo", "program": "The DFT code and UppASD 6.0.2", "known_error": "Our tests had too few crystals with such spins to give its error."}, "notes": ["The couplings are from the energies of collinear orders, with the relaxed crystal held. 10 runs were made, in cells of up to 64 atoms. The k-meshes have 24 to 64 points.", "The Curie–Weiss temperature is much rougher than an ordering temperature, and can have the wrong sign where couplings compete.", "A coupling's neighbours are the number of such pairs that an atom of its first site has, on average.", "With the same couplings, quantum spins S would have mean-field and Curie–Weiss temperatures (S + 1)/S times as large as these classical ones.", "The remaining notes are on the crystal's structure and ground state.", "r²SCAN can choose the wrong magnetic order, or give one to a crystal that really has none."], "caution": "The crystal's structure or ground state is in some doubt; see the notes after the results.", "values": {"curie_temperature_K": 13, "mean_field_temperature_K": 17, "curie_weiss_temperature_K": 17, "model_keeps_the_order": true, "magnon_bandwidth_meV": 8.6, "spin_wave_stiffness_meV_Å2": 28, "exchange_stiffness_pJ_per_m": 0.1, "mean_spins_with_what_they_induce_μB": {"Ag": 2.0}, "chief_couplings": [{"pair": "Ag–Ag", "distance_Å": 6.0, "neighbours": 6, "J_meV": 0.72}, {"pair": "Ag–Ag", "distance_Å": 7.97, "neighbours": 6, "J_meV": 0.02}, {"pair": "Ag–Ag", "distance_Å": 8.98, "neighbours": 6, "J_meV": 0.01}]}, "structure": {"cell": {"a": 7.968, "c": 23.137}, "sites": [["Ag", "6a", 0, 0, 0], ["B", "18b", 0.006, 0.2843, 0.1119], ["F", "18b", 0.0612, 0.2268, 0.4415], ["F", "18b", 0.0677, 0.5181, 0.4451], ["F", "18b", 0.0707, 0.2364, 0.0586], ["F", "18b", 0.0846, 0.2443, 0.1577]], "relaxed_in": "r²SCAN", "starting_structure": "a calculated one from the Alexandria database"}, "ground_state": {"method": "r²SCAN", "program": "dft", "energy_above_hull_meV_per_atom": 55, "magnetic_order": "ferromagnetic"}, "notes_on_the_results": {"notes": ["They are fitted to E = −Σ J e·e over pairs of unit vectors, so a positive J favours parallel spins. There are 3 couplings, out to 9.0 Å, which take in those of longer bonds. The fit misses the energies by 0.00 meV per spin, where those energies span 4.3 meV per spin. Divalent silver is like divalent copper, for which KCuF₃ came out over four times too warm, and it has hardly been tested here.", "All of one atom's couplings add up to: Ag +4.49 meV.", "In the model this order is stable against every small turn, so no spiral, canting or other order lies lower.", "The magnons are from linear spin-wave theory without anisotropy. Their stiffness is the geometric mean of three principal values that run from 25 to 33 meV Å².", "The remaining notes are on the crystal's structure and ground state.", "Without a U, the gap in r²SCAN of a compound with moments on an open d shell can be several times too narrow."]}, "run_times": {"this_property": ["r²SCAN single point, 10 runs (spin-polarised): from 17 s (32 atoms, 4×4×4 k-mesh) to 52 s (64 atoms, 30 k-points) on 16 vCPUs (AMD EPYC), summing to 5.1 min.", "UppASD, classical Heisenberg Monte Carlo temperature scan with the model's ground state and spin waves (2 spins and 18 couplings per cell, supercells of some thousands of spins): 19 s on 16 vCPUs (AMD EPYC).", "Together these used 87 vCPU-minutes."]}}